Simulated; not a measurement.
{"formula": "RbSeF6", "space_group": "R-3m", "property": "relaxed structure and formation energy", "method": {"name": "r²SCAN", "program": "dft", "known_error": "On oxides and halides in our tests, it missed measured formation enthalpies by 0.07 eV per atom and volumes by 1% on average. Its competing phases and elements may have used any of our builds. Put on one zero, their energies agreed within 0.13 meV per atom in nine of ten, but about one magnetic run in fifty ended in another state."}, "notes": ["A learned potential took the relaxation's first steps, and DFT finished it. No distortion of lower symmetry was looked for, except any that an order of spins or orbitals brings, so the crystal may be unstable against one.", "The hull is built from a list of measured and predicted phases of these elements, in the same method. Most of those were relaxed by a learned potential and then loosely by DFT, which in a few left the potential's cell as it was.", "The formation energy is relative to bcc Rb, trigonal Se and F₂ molecules.", "Our list of phases has no other structure of this formula, so none was compared.", "Its gap is called direct or indirect in the zone of the magnetic cell, which is 4 times as large as the crystal's primitive cell and folds its bands.", "r²SCAN can choose the wrong magnetic order, or give one to a crystal that really has none."], "caution": "Some of these results are doubtful; see the notes after them.", "structure": {"cell": {"a": 7.691, "c": 7.534}, "sites": [["Rb", "3a", 0, 0, 0], ["Se", "3b", 0, 0, 0.5], ["F", "18h", 0.111, 0.889, 0.6426]], "relaxed_in": "r²SCAN", "before_relaxation": {"source": "a calculated one from the Alexandria database", "space_group": "R-3m", "cell": {"a": 7.874, "c": 7.745}, "sites": [["Rb", "3a", 0, 0, 0], ["Se", "3b", 0, 0, 0.5], ["F", "18h", 0.1101, 0.8899, 0.641]]}}, "values": {"formation_energy_eV_per_atom": -2.08, "energy_above_hull_meV_per_atom": 37, "cohesive_energy_eV_per_atom": 3.15, "band_gap_eV": 0.74, "gap_is_direct": false, "least_direct_gap_eV": 0.76, "density_g_per_cm3": 3.59, "volume_Å3_per_atom": 16.08, "magnetic_order": "antiferromagnetic", "kind_of_order_is_decided_in_this_method": false, "net_moment_μB_per_formula_unit": 0.0, "dimensions_of_bonding": 3, "is_polar": false, "nearest_neighbours_Å": {"Se–F": 1.83, "Rb–F": 2.97}, "neighbours": {"Rb": "12 F (6 at 2.97 and 6 at 3.07 Å)", "Se": "6 F at 1.83 Å [SeF₆ octahedron]", "F": "1 Se at 1.83 Å and 2 Rb at 2.97 and 3.07 Å"}, "lowest_mixture_of_other_formulas": [{"formula": "Rb2SeF6", "space_group": "P6_3mc", "share_of_atoms": 0.562, "formation_energy_eV_per_atom": -2.395, "structure_is_by_analogy": true}, {"formula": "SeF6", "space_group": "R-3", "share_of_atoms": 0.438, "formation_energy_eV_per_atom": -1.76, "structure_is_by_analogy": true}], "energy_above_that_mixture_meV_per_atom": 37}, "notes_on_the_results": {"notes": ["The relaxed crystal is itself among the listed phases, one from Alexandria.", "The magnetic order is undecided, since the lowest states are too close to rank with confidence.", "The gap depends on the order: in r²SCAN and on the same k-points, another state, with a net moment of 1.0 μB per formula unit, has a gap that is 0.37 eV narrower.", "Where a spin is spread over several atoms, as here, the gap in r²SCAN was typically about half of HSE06's in our tests."]}, "run_times": {"relaxation_and_ground_state": ["The learned potential PET-MAD, first guess at the structure, which DFT may not use (8 atoms): 14 s on 4 vCPUs (Intel Xeon).", "r²SCAN single point, 11 runs: from 6 s (8 atoms, 108 k-points, spin-polarised) to 25 s (16 atoms, 64 k-points, spin-polarised, light settings) on 4 vCPUs, summing to 2.2 min.", "r²SCAN single point, 2 runs (spin-polarised): 10 s (32 atoms, 108 k-points) and 14 s (16 atoms, 216 k-points) on 16 vCPUs (AMD EPYC).", "r²SCAN relaxation (8 atoms, 175 k-points, spin-polarised, 5 steps): 7 s on 16 vCPUs (AMD EPYC).", "r²SCAN single point with band energies, 2 runs (32 atoms, 108 k-points, spin-polarised): 17 s (bands at 14 k-points) and 35 s (bands at 49 k-points) on 16 vCPUs (AMD EPYC).", "Together these used 32 vCPU-minutes."]}}